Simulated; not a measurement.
{"formula": "TaVO5", "space_group": "P2_1/c", "property": "elastic stiffness", "method": {"name": "r²SCAN, from the stresses under small strains with the atoms relaxed, at 0 K", "program": "dft", "known_error": "In our tests of r²SCAN on semiconductors and insulators without moments, the bulk modulus was typically 6% from the measured one (167 crystals), and the shear modulus 4%, mostly too high (57)."}, "notes": ["The values leave out spin–orbit coupling.", "The remaining notes are on the crystal's structure and ground state.", "In our tests on thirteen oxides of pentavalent V, the gap in r²SCAN was from 13% narrower than the measured one to 30% wider, and more often wider."], "caution": "Some of these results are doubtful; see the notes after them.", "structure": {"cell": {"a": 13.778, "b": 5.53, "c": 13.901, "beta": 120.34}, "sites": [["Ta", "4e", 0.0587, 0.2472, 0.3578], ["Ta", "4e", 0.4413, 0.7486, 0.7991], ["V", "4e", 0.1544, 0.7406, 0.562], ["V", "4e", 0.3457, 0.2424, 0.9076], ["O", "4e", 0.0054, 0.5197, 0.2604], ["O", "4e", 0.0768, 0.7452, 0.1268], ["O", "4e", 0.1194, 0.5251, 0.9724], ["O", "4e", 0.128, 0.0237, 0.9925], ["O", "4e", 0.2045, 0.248, 0.3654], ["O", "4e", 0.2953, 0.7425, 0.1611], ["O", "4e", 0.3749, 0.522, 0.3669], ["O", "4e", 0.378, 0.0234, 0.3509], ["O", "4e", 0.423, 0.2371, 0.5499], ["O", "4e", 0.4971, 0.0192, 0.757]], "relaxed_in": "r²SCAN", "starting_structure": "a calculated one from the Materials Project"}, "values": {"bulk_modulus_GPa": null, "shear_modulus_GPa": null, "young_modulus_GPa": null, "poisson_ratio": null, "elastically_stable": null, "elastic_constants_GPa": null, "density_g_per_cm3": 4.53}, "ground_state": {"method": "r²SCAN", "program": "dft", "energy_above_hull_meV_per_atom": 0, "magnetic_order": "none"}, "notes_on_the_results": {"notes": ["A strain of about 1% moves atoms by up to 0.22 Å, too far for the stresses to be taken as linear in it, so there are no reliable elastic constants. The crystal is very soft along that motion, or unstable. Atoms of the site O4, counting that element's sites in the structure's order, move furthest, one of them roughly along [121], under the strain ε₂ = +1%, ε₄ = +1.5% (x along a and y in the plane of a and b).", "A linear fit to the stresses all the same gives, in GPa, C₁₁ = 127, C₁₂ = 10.5, C₁₃ = 33.3, C₂₂ = 86.0, C₂₃ = −1.0, C₃₃ = 89.0, C₄₄ = 58.6, C₅₅ = 38.9, C₆₆ = 43.1, C₁₅ = 16.2, C₂₅ = 4.9, C₃₅ = 12.1, C₄₆ = −13.4 (atoms relaxed under strains of about 1%, x along a and y in the plane of a and b). Hill's mean of those gives a bulk modulus of 40.1 GPa and a shear modulus of 43.5 GPa. These numbers may be far off, and don't count as results."]}, "run_times": {"this_property": ["r²SCAN relaxation in a fixed cell for the elastic constants, 8 runs (56 atoms, 24 k-points): from 68 s (7 steps) to 2.4 min (8 steps) on 16 vCPUs (AMD EPYC), summing to 12 min."]}}